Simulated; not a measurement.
{"fragment": "Al(N(CH3)2)3", "formula": "AlC6H18N3", "covered_by": "Ru*, 36 in the cell, or 22.3 a nm²", "face": "RuAl(100)", "about": "Part of a network of reactions for the thermal atomic layer deposition of RuAl on itself. The slab was cut from the crystal at rev-vdW-DF2's lattice (a = 2.993 Å), and is 8.8 Å thick, with its lowest 57% of atoms held and Al outermost. In rev-vdW-DF2 it had the lowest surface energy of 8 endings of 5 low-index faces that aren't polar, each in its smallest cell, at chemical potentials midway between those of the film's equilibria with its two neighbouring solids. In rev-vdW-DF2's tests of this slab with Cl, CO and an adatom, a finer k-mesh than the energies' moved an energy of adsorption by up to 0.02 eV (0.9%), a wider cell (where the site was the same) by 0.02 eV (0.9%), and more held layers by 0.02 eV (1.2%), where the percentages are of those energies' mean size.", "method": "Plane-wave PAW DFT in our DFT code. rev-vdW-DF2 made the structures and vibrations, from starts that learned potentials proposed, and r²SCAN+rVV10, optB88-vdW and RPBE are single points on those structures. optB88-vdW is close kin to rev-vdW-DF2, so their agreement shows little. RPBE has no dispersion, so it binds large fragments too weakly, to the slab and to each other. A star marks what is adsorbed. Energies are electronic, with no zero-point energy unless they say so. PET-MAD ran with D3 dispersion. The slab is Al72Ru54, with its lowest 72 atoms held, in a cell of 1.61 nm² by 30 Å, with a dipole correction. Its k-mesh is 2×2 shifted for structures and 3×3 for energies, which are extrapolated from a Gaussian smearing of 0.2 eV. Each energy had a search for lower electronic states. rev-vdW-DF2's also tested for a magnet, and the other methods have spin only where it found one. In a bond or a structure the slab's atoms are marked (s) and the layer's (l), and z is from the slab's highest atom under the layer alone. Atoms count as bonded within 1.22 times the sum of their covalent radii plus 0.1 Å, and hollows of different stacking aren't told apart. Wavenumbers are with the slab held still, so by the reduced mass the stretch of a bond to one of its atoms is too low, by up to about half where that atom is much the lighter. The layer is held still too, so the stretch of a heavy atom's bond to one of its light atoms can be several times too low. The layer serves as the surface. Its atoms stay near their places in the lowest arrangement found in which all touch the slab, and none of the slab's moves by over about 1.8 Å. Each energy is taken against that layer alone. Whatever the equation names is added to the whole layer. Whether such a layer would form, or last at a process's temperature, isn't tested here.", "the_layer_alone_in_rev-vdW-DF2": {"copies_by_their_bonds": {"Ru to 4 Al and 1 Ru": 18, "Ru to 1 Al": 10, "no bond to the slab": 8}, "contacts_of_bonding_length_between_copies": {"Ru–Ru": 124}}, "known_errors": ["Against 9 binding energies of H, O and small molecules on Ru, Rh and Ir, derived from measurements, the mean absolute error was 0.33 eV (29% of the mean size) in rev-vdW-DF2, 0.49 (43%) in r²SCAN+rVV10, 0.33 (29%) in optB88-vdW and 0.29 (25%) in RPBE. In rev-vdW-DF2, all of them were too strong. RPBE's error is mostly that of NH₃ and two alkanes, which it binds too weakly or not at all. In rev-vdW-DF2, 7 differences between them of over 0.2 eV (0.61 on average) were 25% off, and 100% had the right sign. So rev-vdW-DF2 missed our pass mark (0.2 eV and 25%, with differences under 50% off and 85% right in sign). Trends between faces are barely tested. No measured case had a halogen, a precursor or a large ligand, or was on Mo or a compound.", "In all 26 whole reactions that were checked against tabulated enthalpies (of metal halides, carbonyls and RuO₄), all four methods put the way from the gaseous precursor to the film too far uphill, by a mean 1.6 to 1.9 eV a molecule (47% to 57% of the mean size). Their spread doesn't show this error, and how it's shared among the steps is unknown.", "That check is of clean faces. Among spectators only two values were checked, water's binding among O on Ru and CO's barrier to burning among O on Rh (with 0.44 of a layer, against the measured 0.5), and the mean absolute error was 0.18 eV (20% of the mean size) in rev-vdW-DF2, 0.33 (37%) in r²SCAN+rVV10, 0.18 (21%) in optB88-vdW and 0.27 (30%) in RPBE. These are too few for a pass.", "A lower arrangement may exist. A fragment that is no step's reactant has seldom had such a start.", "Of 161 random states and tops on covered faces, a search twice as long from another seed found one lower by over 0.1 eV for 29 (18%), by 1.12 eV at most, and only a higher one for 25. It found one for 1 of the 2 that had none.", "In 14 random cases with no spin in the narrower cells, VASP's r²SCAN+rVV10 gave the saddles' heights over their two ends within 0.008 eV of this program's on average (1.0% of their mean size), and 0.04 eV at worst."], "search": "The learned potential PET-MAD relaxed 112 starts, and then 96 changes to the lowest. The starts brought the free molecule down onto the layer, and as that could bond its centre to the surface, 72 more were docked. Another learned potential relaxed the lowest again, with more starts. DFT relaxed 4 of the proposed structures.", "reaction": "Al(N(CH3)2)3(g) → Al(N(CH3)2)3*", "its_energy_eV": {"covered": {"rev-vdW-DF2": -4.54, "r²SCAN+rVV10": -4.84, "optB88-vdW": -4.48, "RPBE": -1.97, "range": "2.87 eV, 73% of their mean size (0.36 eV without RPBE)", "signs": "agree"}, "clean": {"rev-vdW-DF2": -2.96, "r²SCAN+rVV10": -3.12, "optB88-vdW": -3.05, "RPBE": -1.15}}, "rise_from_the_clean_face_eV": {"rev-vdW-DF2": -1.58, "r²SCAN+rVV10": -1.73, "optB88-vdW": -1.42, "RPBE": -0.82, "range": "0.91 eV, 66% of their mean size (0.31 eV without RPBE)", "signs": "agree"}, "in_rev-vdW-DF2": {"bonded": "Al to 3 Ru; N to 1 Ru (×3)", "bonded_on_the_clean_face": "Al to 4 Al and 1 Ru; N to 1 Al (×2)", "bonds_to_the_slab_Å": {"Al1–Ru(l)": [2.49, 2.66, 2.73], "N6–Ru(l)": [2.15], "N15–Ru(l)": [2.17], "N24–Ru(l)": [2.21]}, "own_bonds_Å": {"Al1–N6": 1.97, "C2–N6": 1.48, "N6–C7": 1.46, "Al1–N15": 1.94, "C11–N15": 1.48, "N15–C16": 1.48, "Al1–N24": 1.92, "C20–N24": 1.48, "N24–C25": 1.48}, "bader_charge_e": 0.33, "bader_charges_e": {"Al1": 2.24, "C2": 0.3, "N6": -1.24, "C7": 0.25, "C11": 0.3, "N15": -1.28, "C16": 0.29, "C20": 0.29, "N24": -1.28, "C25": 0.31}, "work_function_eV": {"the_layer_alone": 5.03, "with_it": 3.79}, "moment_of_the_cell_μB": {"the_layer_alone": 4.89, "with_it": 1.7}, "wavenumbers_cm-1": "63 83 88 116 124 138 164 171 184 195 199 205 212 230 235 247 252 275 286 304 332 353 398 412 418 439 445 537 545 572 893 900 906 998 1001 1003 1046 1071 1073 1087 1093 1095 1105 1121 1124 1185 1193 1197 1326 1374 1377 1392 1393 1399 1403 1406 1411 1415 1420 1423 1430 1433 1436 1445 1455 1464 2590 2776 2857 2864 2882 2886 2889 2901 2912 2919 2938 2949 2950 2977 3018 3028 3094 3103", "sum_of_the_atoms_moments_without_their_signs_μB": {"about": "Some moments are opposed, so a change in the cell's moment may be one of their order.", "the_layer_alone": 4.9, "with_it": 3.9}, "structure_Å": "Al1 0.00 0.00 4.88; C2 1.31 -2.55 5.84; H3 2.23 -2.09 5.47; H4 1.28 -2.47 6.95; H5 1.36 -3.62 5.57; N6 0.11 -1.94 5.24; C7 -1.01 -2.83 5.53; H8 -0.76 -3.88 5.17; H9 -1.95 -2.48 5.06; H10 -1.20 -2.95 6.61; C11 2.84 0.36 5.93; H12 2.62 0.09 6.98; H13 3.65 1.10 5.92; H14 3.20 -0.53 5.40; N15 1.65 0.94 5.27; C16 1.48 2.31 5.80; H17 2.40 2.90 5.62; H18 1.28 2.28 6.89; H19 0.66 2.83 5.29; C20 -1.93 2.11 5.63; H21 -1.33 2.74 4.95; H22 -2.99 2.39 5.47; H23 -1.66 2.33 6.68; N24 -1.74 0.67 5.34; C25 -2.65 -0.04 6.26; H26 -2.65 -1.12 6.09; H27 -2.37 0.16 7.31; H28 -3.68 0.32 6.11; Ru(l) 1.97 0.71 3.13; Ru(l) -2.05 0.23 3.20; Ru(l) 0.12 -1.75 3.11"}, "doubts": ["Some of these results are doubtful; see the notes after them."], "notes_on_the_results": {"doubts": ["Al(N(CH3)2)3* had the program's warning on its electronic state: unconfirmed state.", "The layer alone has a moment in r²SCAN+rVV10 and RPBE that differs from rev-vdW-DF2's by over 2 μB, so that energy may include the slab's own magnetism."]}, "run_times": ["a search for a fragment's layers with the learned potential PET-MAD (164 atoms): 3,886 s on 16 vCPUs (AMD EPYC).", "anneals by molecular dynamics, and relaxations with a learned potential, and not DFT (162 atoms): 92 s on one shared H100.", "relaxations with a learned potential, and not DFT, 2 runs (162 to 190 atoms): 1 to 81 s each on one shared H100.", "rev-vdW-DF2 relaxation of a slab in our DFT code, 7 runs (162 to 190 atoms): 983 to 5,054 s each on 16 vCPUs (AMD EPYC, Intel Xeon).", "rev-vdW-DF2 single point on a slab in our DFT code, with a search for lower electronic states, 4 runs (162 to 190 atoms): 1,487 to 6,547 s each on 32 vCPUs (AMD EPYC, Intel Xeon).", "a search for a fragment's poses with the learned potential PET-MAD (190 atoms): 2,843 s on 16 vCPUs (AMD EPYC).", "r²SCAN+rVV10 single point on a slab in our DFT code, with a search for lower electronic states, 2 runs (162 to 190 atoms): 793 to 1,114 s each on 32 vCPUs (AMD EPYC).", "optB88-vdW single point on a slab in our DFT code, with a search for lower electronic states, 2 runs (162 to 190 atoms): 394 to 869 s each on 32 vCPUs (AMD EPYC).", "RPBE single point on a slab in our DFT code, with a search for lower electronic states, 2 runs (162 to 190 atoms): 288 to 669 s each on 32 vCPUs (AMD EPYC).", "rev-vdW-DF2 single point on a slab in our DFT code, with a search for lower electronic states (162 atoms): 804 s on 16 vCPUs (Intel Xeon).", "rev-vdW-DF2 force constants of an adsorbate by finite differences in our DFT code, 5 runs (190 atoms): 3,887 to 8,759 s each on 16 vCPUs (AMD EPYC, Intel Xeon)."]}